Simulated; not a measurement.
{"formula": "Y4Ru2Cu", "space_group": "R-3m", "property": "relaxed structure and formation energy", "method": {"name": "r²SCAN", "program": "dft", "known_error": "On alloys and other crystals with few anions or none in our tests, it missed measured formation enthalpies by 0.05 eV per atom and volumes by 1.5% on average. Its competing phases and elements may have used any of our builds. Put on one zero, their energies agreed within 0.13 meV per atom in nine of ten, but about one magnetic run in fifty ended in another state."}, "notes": ["A learned potential took the relaxation's first steps, and DFT finished it. No distortion of lower symmetry was looked for, except any that an order of spins or orbitals brings, so the crystal may be unstable against one.", "The hull is built from a list of measured and predicted phases of these elements, in the same method. Most of those were relaxed by a learned potential and then loosely by DFT, which in a few left the potential's cell as it was.", "In our tests the cohesive energies of 22 transition metals missed by 0.4 eV per atom on average, and a compound carries its elements' errors in proportion.", "The states at the Fermi level are averaged over about 0.1 eV.", "A label such as Y1 counts that element's sites, in the structure's order.", "The formation energy is relative to hcp Y (ferromagnetic in r²SCAN, unlike the real metal; the moments lower that metal by about 40 meV per Y atom), hcp Ru and fcc Cu.", "Our list of phases has no other structure of this formula, so none was compared."], "values": {"formation_energy_eV_per_atom": -0.283, "energy_above_hull_meV_per_atom": 38, "cohesive_energy_eV_per_atom": 4.99, "band_gap_eV": 0.0, "states_at_fermi_level_per_eV_per_atom": 0.47, "unenhanced_sommerfeld_coefficient_mJ_per_K2_per_mol_of_atoms": 1.11, "density_g_per_cm3": 6.59, "volume_Å3_per_atom": 22.37, "magnetic_order": "none", "dimensions_of_bonding": 3, "is_polar": false, "nearest_neighbours_Å": {"Y–Ru": 2.91, "Y–Cu": 2.97}, "neighbours": {"Y1": "4 Ru (1 at 2.94 and 3 at 2.98 Å), 1 Cu at 2.97 Å and 6 Y (3 at 3.34 and 3 at 3.39 Å)", "Y2": "4 Ru (3 at 2.91 and 1 at 2.92 Å), 3 Cu at 2.97 Å and 6 Y (3 at 3.39 and 3 at 3.47 Å)", "Ru": "8 Y at 2.91 to 2.98 Å and 3 Cu at 3.36 Å", "Cu": "8 Y at 2.97 Å and 6 Ru at 3.36 Å"}, "lowest_mixture_of_other_formulas": [{"formula": "Y2RuCu", "space_group": "P4/mmm", "share_of_atoms": 0.5, "formation_energy_eV_per_atom": -0.316, "structure_is_from": "OQMD"}, {"formula": "Y7Ru3", "space_group": "Pnma", "share_of_atoms": 0.357, "formation_energy_eV_per_atom": -0.326, "structure_is_by_analogy": true}, {"formula": "Y4Ru3Cu", "space_group": "P4/mmm", "share_of_atoms": 0.143, "formation_energy_eV_per_atom": -0.329, "structure_is_from": "Alexandria"}], "energy_above_that_mixture_meV_per_atom": 38}, "structure": {"cell": {"a": 4.814, "c": 23.409}, "sites": [["Y", "6c", 0, 0, 0.127], ["Y", "6c", 0, 0, 0.3775], ["Ru", "6c", 0, 0, 0.2527], ["Cu", "3a", 0, 0, 0]], "relaxed_in": "r²SCAN", "before_relaxation": {"source": "a calculated one from the Alexandria database", "space_group": "R-3m", "cell": {"a": 4.842, "c": 23.559}, "sites": [["Y", "6c", 0, 0, 0.1271], ["Y", "6c", 0, 0, 0.3775], ["Ru", "6c", 0, 0, 0.2524], ["Cu", "3a", 0, 0, 0]]}}, "notes_on_the_results": {"notes": ["No lower state came from starting with parallel spins."]}, "run_times": {"relaxation_and_ground_state": ["The learned potential PET-MAD, first guess at the structure, which DFT may not use (7 atoms): 11 s on 4 vCPUs (AMD EPYC).", "r²SCAN single point, 5 runs (7 atoms): from 6 s (242 k-points, light settings) to 15 s (242 k-points, spin-polarised, light settings) on 4 vCPUs, summing to 54 s.", "r²SCAN relaxation (7 atoms, 256 k-points, 5 steps): 15 s on 4 vCPUs (AMD EPYC).", "r²SCAN single point with band energies (7 atoms, 256 k-points, bands at 154 k-points): 17 s on 4 vCPUs (AMD EPYC).", "Together these used 6.5 vCPU-minutes."]}}